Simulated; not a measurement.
{"property": "XPS core-level shifts at a defect", "host": "β-Si₃N₄", "formula": "Si3N4", "space_group": "P6_3/m", "defect": "P on a site of Si next to Ti on a site of Si", "symbol": "P_Si–Ti_Si(+1)", "charge": 1, "series": ["Core-level shifts of Ti in β-Si₃N₄", "Core-level shifts of P in β-Si₃N₄", "Core-level shifts of the host's atoms around a guest on a site of Si next to Ti on a site of Si in β-Si₃N₄"], "method": "Every value is calculated by DFT, and not measured, in the plane-wave PAW program VASP 6.6.1. The cell has 168 sites, on a lattice from r²SCAN in our DFT code, with one mean-value k-point, a cutoff of 410 eV and the PAW files N, P_GW, Si_GW and Ti_sv. The start is the lowest state of this charge in an earlier search of many sites, shapes and spins, in r²SCAN and HSE06. Its relaxation is in the meta-GGA r²SCAN, as a closed shell. That state's bonds, charges and core levels are used to choose at most three atoms, within 5.5 Å of the defect. On that structure, r²SCAN, the screened hybrid HSE06 and the GGA PBEsol give each one's binding energy as the difference of two total energies (ΔSCF), without and with a whole core hole. Its electron leaves the cell, the valence electrons relax, and the atoms and the other core electrons are held. The hole has no spin, and there is no spin–orbit coupling. Such an energy holds a constant of the PAW file, so only its shift is given, from a reference in the same supercell. Our own code aligns each cell with the perfect one by its far atoms' core levels, and takes out the potential of a charged defect's images, as Kumagai and Oba's point charges (Phys. Rev. B 89, 195205) in the crystal's calculated static permittivity. Bader charges are from critic2, with the smooth valence density summed in the whole density's basins, so they can differ from all-electron ones. The warm-ups start from neutral atoms' density, which in a charged cell draws a harmless warning from VASP's mixer (BRMIX).", "definitions": "A positive shift is to a higher binding energy. It's that between two peaks of one sample, with one Fermi level, in the limit of few defects. A defect that moves the Fermi level also moves all the peaks together, which isn't counted. A charged defect's own potential is counted, with no screening by free carriers or by a nearby defect of the other sign. The initial-state part is from the Kohn–Sham core level in the ground state, and the screening part is the rest, which is negative where the electrons screen the hole better than at the reference. The final state is the one that an SCF with a closed shell reached, and there are no satellites, widths or intensities. Few atoms lie beside a dilute defect, so a shift doesn't show that its peak could be seen. A small v is a vacancy.", "lab_check": "This method missed its lab check, whose mark was a mean miss of 25%. On 36 shifts of a host's atom with one or two known bonds changed, r²SCAN's mean miss was 0.63 eV, or 56% of the measured shifts' mean size (59% in HSE06 and 52% in PBEsol). Of the 34 that were measured at 0.3 eV or more, it gave 33 the right sign and 1 almost no shift, but it gave the smaller shift of Si–H in silicon the wrong sign. All are lines of O, C, Si, Ge or As, so no metal's line was checked, and none was measured at a lone defect in a bulk crystal. They are of the same bond at a surface, at an interface or in a film, where its strain, screening and charge differ. Our shift was too large in 13 of the 14 where our defect was charged (mostly O–H), and too small in 15 of the 22 where it was neutral. On 6 shifts between two forms of a guest, mostly in heavily doped or implanted samples, r²SCAN's mean miss was 2.55 eV (89%), with every sign right. Most of that miss is from two shifts in SiO₂ between forms of opposite charge, which it made about 2.5 times too large.", "known_error": "In our tests in r²SCAN, a cell about twice as large moved 35 shifts at 16 charged defects by a mean 0.02 eV (1.5% of their mean size) and at most 0.08, and 12 shifts at 6 neutral ones by a mean 0.04 eV (6%) and at most 0.15, at a deep defect in silicon. A cutoff of 600 eV with harder PAW files for the light elements moved 20 shifts by a mean 0.01 eV (0.7%). Like atoms' core levels in the perfect cells differ by up to 0.04 eV, and mostly by under 0.01, so a shift of under 0.1 eV means little. Searching 61 defects again, with three times the random moves, found a lower state at 7 of their 183 stable charges (4%).", "notes": ["In our tests on a few gas molecules, the frozen core of this PAW file for P made P 2p shifts about 8% larger than all-electron ΔSCF's in PySCF."], "lines": [{"line": "Ti 2p", "atom": "Ti1", "which": "the defect's own Ti", "neighbours_in_r²SCAN": "4 N at 1.86 to 1.94 Å", "Bader_charge_in_r²SCAN_e": 2.05, "against": "the line of Ti_Si(0) in the same crystal", "note": "With the hole the lowest empty level lies only 0.19 eV in PBEsol above the highest filled one, at this k-point. So some charge may have fallen towards that hole, or another final state may lie close by, and this shift is less sure.", "shift_eV": {"r²SCAN": 0.62, "HSE06": 0.66, "PBEsol": 0.59}, "agreement_between_methods": "The three methods agree on the sign. They span 0.07 eV, or 11% of their mean size.", "parts_in_r²SCAN_eV": {"initial_state": 0.69, "screening": -0.07}, "alignment_and_images_included_in_r²SCAN_eV": 0.41, "reference_sites_in_r²SCAN": [{"neighbours": "4 N at 1.88 Å", "Bader_charge_e": 2.04}]}, {"line": "P 2p", "atom": "P2", "which": "the defect's own P", "neighbours_in_r²SCAN": "4 N at 1.62 to 1.67 Å", "Bader_charge_in_r²SCAN_e": 3.47, "against": "the line of P_Si(+1) in the same crystal", "shift_eV": {"r²SCAN": -0.22, "HSE06": -0.21, "PBEsol": -0.22}, "agreement_between_methods": "The three methods agree on the sign. They span 0.01 eV, or 5% of their mean size.", "parts_in_r²SCAN_eV": {"initial_state": -0.2, "screening": -0.02}, "alignment_and_images_included_in_r²SCAN_eV": 0.01, "reference_sites_in_r²SCAN": [{"neighbours": "4 N at 1.65 to 1.66 Å", "Bader_charge_e": 3.45}]}, {"line": "N 1s", "atom": "N3", "which": "the N whose bonds the defect changes most, or one of several such, which is on or near a site of its own, 1.6 Å from the nearest part of the defect", "neighbours_in_r²SCAN": "1 P at 1.62 Å, 1 Si at 1.75 Å and 1 Ti at 1.94 Å", "Bader_charge_in_r²SCAN_e": -2.06, "against": "the line of N on the same kind of site in the perfect crystal", "shift_eV": {"r²SCAN": 0.67, "HSE06": 0.71, "PBEsol": 0.64}, "shift_from_the_mean_line_of_all_its_sites_eV": {"r²SCAN": 0.77, "HSE06": 0.81, "PBEsol": 0.73}, "agreement_between_methods": "The three methods agree on the sign. They span 0.07 eV, or 10% of their mean size.", "parts_in_r²SCAN_eV": {"initial_state": 0.94, "screening": -0.27}, "alignment_and_images_included_in_r²SCAN_eV": 0.44, "reference_sites_in_r²SCAN": [{"is_this_atom's": true, "share": 0.75, "neighbours": "3 Si at 1.73 to 1.74 Å", "Bader_charge_e": -2.31, "shift_from_the_mean_eV": 0.1}, {"share": 0.25, "neighbours": "3 Si at 1.73 Å", "Bader_charge_e": -2.31, "shift_from_the_mean_eV": -0.3}]}], "structure_in_r²SCAN": {"shape": "One Ti lies on a 4-fold site of Si, with 4 N at 1.86 to 1.94 Å. One P lies on a 4-fold site of Si, with 4 N at 1.62 to 1.67 Å. Those two atoms are 2.98 Å apart.", "largest_force_eV_per_Å": 0.03, "triplet_above_the_closed_shell_at_this_structure_and_k_point_eV": 3.17, "nearest_and_most_shifted_atoms": {"columns": "atom, x, y and z (Å from the defect's middle), Bader charge (e), and initial-state shift (eV; N 1s, P 2p, Si 2p and Ti 2p) from its own site in the perfect crystal, or for one of the defect's own atoms from its reference", "rows": ["Ti1 0.033 0.036 1.489 +2.05 +0.69", "P2 -0.033 -0.036 -1.489 +3.47 -0.20", "N3 -0.042 0.956 -0.213 -2.06 +0.94", "N4 -0.069 0.869 -2.873 -2.24 +1.36", "N5 1.295 -1.036 -1.438 -2.23 +1.53", "N6 -1.373 -1.029 -1.441 -2.24 +1.45", "N7 1.453 -1.172 1.478 -2.02 +0.34", "N8 -0.022 0.983 3.100 -2.04 +0.10", "N9 -1.471 -1.088 1.494 -2.04 +0.48", "Si10 -0.021 -0.069 -4.367 +3.09 +0.57", "N11 2.693 1.300 1.482 -2.31 +0.69", "Si12 -0.019 -0.044 4.462 +3.09 +0.20", "Si13 2.992 -0.420 1.490 +3.09 +0.40", "Si14 1.128 -2.808 -1.418 +3.08 +0.71", "Si15 2.956 -0.384 -1.425 +3.08 +0.72", "Si16 -2.232 -1.563 -2.903 +3.08 +0.66", "Si17 -2.237 -1.568 0.035 +3.08 +0.70", "N18 -1.063 3.020 1.469 -2.31 +0.69"]}, "references": {"P_Si(+1)": "One P lies on a 4-fold site of Si, with 4 N at 1.65 to 1.66 Å.", "Ti_Si(0)": "One Ti lies on a 4-fold site of Si, with 4 N at 1.88 Å."}, "primitive_cell_Å": ["0.0000 0.0000 -2.9061", "3.8027 -6.5865 0.0000", "-7.6055 0.0000 0.0000"], "supercell_matrix": [[0, 2, 1], [0, 1, -1], [-4, -1, 0]], "nearest_image_Å": 13.2}, "run_times": ["r²SCAN relaxation in VASP, with core levels and a triplet's single point, 3 runs (168 atoms): 427 to 785 s each on 16 vCPUs (AMD EPYC).", "r²SCAN relaxation of the perfect cell in VASP, with core levels and Bader charges (168 atoms): 447 s on 16 vCPUs (AMD EPYC).", "r²SCAN single point in VASP, and its Bader charges in critic2, 4 runs (168 atoms): 169 to 265 s each on 16 vCPUs (AMD EPYC, Intel Xeon).", "r²SCAN single points without a core hole and with each, in VASP, from a semilocal warm-up, 4 runs (168 atoms): 357 to 2,036 s each on 16 vCPUs (AMD EPYC, Intel Xeon).", "HSE06 single point without a core hole, in VASP, from a semilocal warm-up, 4 runs (168 atoms): 534 to 926 s each on 16 vCPUs (AMD EPYC, Intel Xeon).", "HSE06 single point with a core hole, in VASP, from a semilocal warm-up, 7 runs (168 atoms): 758 to 5,969 s each on 16 vCPUs (AMD EPYC, Intel Xeon).", "PBEsol single points without a core hole and with each, in VASP, from a semilocal warm-up, 4 runs (168 atoms): 196 to 765 s each on 16 vCPUs (AMD EPYC, Intel Xeon).", "PBEsol single point without a core hole, in VASP, from a semilocal warm-up (168 atoms): 168 s on 16 vCPUs (AMD EPYC)."]}